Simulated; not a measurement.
{"subject": "A step of wet etching: the Si–O bond of Si(OH)₂F–OSi(OH)₃, attacked in water by H₂PO₄⁻, with 3 further water molecules", "context": "The cluster is a free molecule that stands for one site of SiO₂, with no lattice to hold it. The etchant is met in hot phosphoric acid. Clusters and etchants are crossed systematically, so this needn't be a workable etch, and one step's rate isn't a film's etch rate.", "cluster_smiles": "O[Si](O)(O)[O:2][Si:1](O)(O)F", "etchant_smiles": "[O-:3]P(O)(O)=O", "numbered_atoms": "1 is the centre, 2 leaves it, and 3 or an atom like it attacks. Protons on N, O, S and halogens are free to move, so the names are of the starting forms.", "total_charge": -1, "method": {"search": "A learned potential (OrbMol-v2), with a correction for the solvent that we fitted to DFT, searched at random for the complexes, intermediates and saddles, with protons passing directly or by way of the other molecules. It kept only paths on which the named etchant breaks the named bond, though a water may bind the centre too, and which leave the cluster's other bonds whole. So an attack by another of the molecules, on another bond or on a capping group may be faster. Most of that search ran on a quicker network that we taught to copy the potential, which then refined the lowest. All structures are closed shells, so no path by way of radicals, or of the solid's own electrons and holes, was searched.", "structures_and_vibrations": "B3LYP-D4 in PySCF, in a C-PCM continuum of water with SMD's radii (but at least 2 Å for metals), then converged the lowest candidates, followed each saddle downhill to both its ends by relaxations in short steps, and gave the vibrations, by differences of its forces. Its basis is def2-SVP on H to F, and def2-TZVP on heavier atoms without the main groups' f functions, with diffuse functions on N, chalcogens and halogens. Every structure, vibration and energy here is from DFT or beyond. ", "energies": "Final energies are single points by PySCF, in the def2-TZVPD basis with density fitting, in SMD's continuum of water at 25 °C, with SMD18's radii for Br and I and at least 2 Å for each metal. Elements past Kr have def2's scalar-relativistic core potentials, and there is no other relativity, no spin–orbit coupling and no counterpoise correction. The second continuum is C-PCM, with 1.2 times the van der Waals radii (1.32 Å for H, and at least 2.4 Å for metals) and no surface tensions. The values in a vacuum are on the same structures. There most ions with two or more negative charges don't bind their last electrons, which only the basis holds in. CCSD(T) is a composite estimate of its basis limit in a vacuum, with ωB97M-V's solvation energy added: Hartree–Fock in quadruple zeta, MP2's correlation extrapolated from triple and quadruple zeta (both by PySCF), and Psi4's DLPNO-CCSD(T) less its local MP2 in triple zeta, with its normal cut-offs, but for a tight one on pairs and looser ones on triples. The bases are jun-cc-pV(n+d)Z for H, B to F and Al to Cl, cc-pwCVnZ for the d block, and aug-cc-pwCVnZ less its highest diffuse shell for the heavier p block, with core potentials from Cu on. The d block's outer cores and the heavier p block's d shells are correlated, and other cores are frozen. On 14 small reactions of ours, the local approximation was 0.014 eV (0.6% of their mean size) from canonical CCSD(T) on average, and at most 0.04 eV (3%), and bound every complex a little too weakly.", "charges_and_bond_orders": "Charges, Wiberg's bond orders (both in intrinsic atomic orbitals) and frontier levels are ωB97M-V's in SMD. Atoms are numbered by their lines in that point's own structure, and angles are in degrees.", "free_energies": "A free energy adds to each method's energy the zero-point and thermal terms of a rigid rotor and harmonic oscillator, with Grimme's free-rotor entropy for soft modes, at 1 mol/L. Each state is the lowest arrangement that was found for it, with no symmetry number or entropy of conformers, so values are for one bond. Changes of conformer and of hydrogen bonds, the moves of protons away from an intermediate's centre or within the reactants' and products' complexes, and a metal's uptake of water are all taken to be fast.", "barriers_and_rates": "The barrier is the largest rise in free energy along the path, from the separate reactants, their complex, or any intermediate that is reached before that rise's top. B3LYP-D4, with estimated thermal terms, judges which minima off the path are so reached. But where such a minimum seemed deep enough to raise the barrier, and its way in lay within about 30 kJ/mol of that top, ωB97M-V at 25 °C settles it for all methods. Every method's barrier is along the path that is lowest by ωB97M-V, which needn't be its own lowest. Rates are Eyring's, with no tunnelling or recrossing. The continuum is that of pure water at 25 °C at every temperature, which is a rough stand-in for a hot or concentrated bath, and its own entropy is counted in the energy. Bringing molecules together costs a gas's entropy here, so a barrier from the separate reactants probably grows too fast with temperature, by roughly 15 kJ/mol in 100 K, and these rates give no reliable activation energy."}, "known_errors": "These calculations missed their check against measurements, in every method. On 31 measured rates of molecules in water, ωB97M-V's barriers are 13 kJ/mol (17%) off on average, which is over a hundredfold in rate. It orders 49 of 53 clearly different pairs of molecules' rates rightly, but its differences are about as far off as the measured ones are large. Against 19 etch rates of Si, Ge and their compounds, each taken as one site's barrier, it's 27 kJ/mol (30%) off, and orders only 16 of 21 clear pairs rightly, so it doesn't predict selectivities. Its 22 activation energies are 30 kJ/mol (51%) too low on average. No molecule tested an oxidation, fluoride's attack on Si, or any bond of Si or Ge but Si–O, and nothing tested HfO₂, ZrO₂, a low-k film or any III–V compound but AlN. For Si–O bonds, ωB97M-V's barriers are 13 kJ/mol (19%) too high on average for four methylsiloxanes with H₃O⁺ and OH⁻, but 30 (30%) too low against six etch rates of silica. In our own tests, three new searches in place of the one, with an earlier and less thorough way of following them up, moved 102 barriers by 4 kJ/mol (6%) on average, 13 of them by over 10, and by at most 26. Converging and vibrating the structures again in a triple-zeta basis on every atom moved 21 smaller cases' barriers by 1.2 kJ/mol (1.4%) on average, and by at most 4. The forces leave out the grid's response. Adding it, on a finer grid, moved 34 structures' free energies by 0.3 kJ/mol on average (0.4% of a typical barrier), and by at most 3.", "separate_reactants": {"about": "The zero of every level is the cluster alone at 1 mol/L, and the etchant together with its waters at 1 mol/L, each in the continuum.", "cluster": {"centre": "Si6", "centre's_charge": 2.04, "centre's_neighbours": [{"atoms": "Si6–O5", "group": "O(Si), which leaves", "length_ang": 1.609, "bond_order": 0.73, "charge": -1.03, "hydrogen_bonds_accepted": 0}, {"atoms": "Si6–O7", "group": "OH", "length_ang": 1.621, "bond_order": 0.78, "charge": -0.91, "hydrogen_bonds_accepted": 0, "angle_from_the_leaving_atom": 114}, {"atoms": "Si6–O8", "group": "OH", "length_ang": 1.618, "bond_order": 0.78, "charge": -0.91, "hydrogen_bonds_accepted": 0, "angle_from_the_leaving_atom": 109}, {"atoms": "Si6–F9", "group": "F", "length_ang": 1.608, "bond_order": 0.63, "charge": -0.58, "hydrogen_bonds_accepted": 0, "angle_from_the_leaving_atom": 106}], "highest_filled_eV": -11.588, "lowest_empty_eV": 0.46, "imaginary_modes_counted_as_real_per_cm": ["20i"]}, "etchant_with_its_waters": {"molecules": "H₂PO₄⁻ + 3 H₂O", "highest_filled_eV": -10.132}}, "mechanism": "associative: the centre takes a new group, and the bond breaks afterwards", "lowest_path_found": [{"point": "the reactants' complex", "molecules": "Si₂H₅O₆F + H₂PO₄⁻ + 3 H₂O", "free_energy_at_25_C_kJ_per_mol": {"ωB97M-V": -17.7, "PBE0-D3(BJ)": -26.9, "r²SCAN-D4": -30.7, "LC-ωPBE-D3(BJ)": -18.5, "ωB97M-V in C-PCM": -28.5}, "energy_without_thermal_terms_by_ωB97M-V_kJ_per_mol": -93.9, "centre": "Si6", "centre's_charge": 2.0, "centre's_neighbours": [{"atoms": "Si6–O5", "group": "O(Si), which leaves", "length_ang": 1.615, "bond_order": 0.73, "charge": -1.02, "hydrogen_bonds_accepted": 0}, {"atoms": "Si6–O7", "group": "OH", "length_ang": 1.625, "bond_order": 0.77, "charge": -0.93, "hydrogen_bonds_accepted": 1, "angle_from_the_leaving_atom": 111}, {"atoms": "Si6–O8", "group": "OH", "length_ang": 1.625, "bond_order": 0.77, "charge": -0.94, "hydrogen_bonds_accepted": 0, "angle_from_the_leaving_atom": 112}, {"atoms": "Si6–F9", "group": "F", "length_ang": 1.602, "bond_order": 0.63, "charge": -0.58, "hydrogen_bonds_accepted": 0, "angle_from_the_leaving_atom": 108}]}, {"point": "saddle 1", "what": "Between the two ends of its descents, Si6–O14 forms.", "unstable_mode_per_cm": "156i", "that_mode_mostly_changes": ["Si6–O14"], "free_energy_at_25_C_kJ_per_mol": {"ωB97M-V": 11.2, "PBE0-D3(BJ)": 9.1, "r²SCAN-D4": 5.1, "LC-ωPBE-D3(BJ)": 12.7, "ωB97M-V in C-PCM": 1.4}, "energy_without_thermal_terms_by_ωB97M-V_kJ_per_mol": -63.6, "centre": "Si6", "centre's_charge": 1.96, "centre's_neighbours": [{"atoms": "Si6–O5", "group": "O(Si), which leaves", "length_ang": 1.629, "bond_order": 0.71, "charge": -1.03, "hydrogen_bonds_accepted": 0}, {"atoms": "Si6–O7", "group": "OH", "length_ang": 1.628, "bond_order": 0.79, "charge": -0.93, "hydrogen_bonds_accepted": 0, "angle_from_the_leaving_atom": 119}, {"atoms": "Si6–O8", "group": "OH", "length_ang": 1.66, "bond_order": 0.7, "charge": -0.88, "hydrogen_bonds_accepted": 1, "angle_from_the_leaving_atom": 117}, {"atoms": "Si6–F9", "group": "F", "length_ang": 1.652, "bond_order": 0.56, "charge": -0.62, "hydrogen_bonds_accepted": 0, "angle_from_the_leaving_atom": 98}, {"atoms": "Si6–O14", "group": "O(P)", "length_ang": 2.288, "bond_order": 0.21, "charge": -1.01, "hydrogen_bonds_accepted": 1, "angle_from_the_leaving_atom": 83}]}, {"point": "intermediate 1", "what": "an adduct", "molecules": "Si₂H₇PO₁₀F⁻ + 3 H₂O", "free_energy_at_25_C_kJ_per_mol": {"ωB97M-V": 3.3, "PBE0-D3(BJ)": 0.1, "r²SCAN-D4": -4.0, "LC-ωPBE-D3(BJ)": 0.2, "ωB97M-V in C-PCM": -7.0}, "energy_without_thermal_terms_by_ωB97M-V_kJ_per_mol": -75.3, "centre": "Si6", "centre's_charge": 1.92, "centre's_neighbours": [{"atoms": "Si6–O5", "group": "O(Si), which leaves", "length_ang": 1.655, "bond_order": 0.67, "charge": -1.02, "hydrogen_bonds_accepted": 0}, {"atoms": "Si6–O7", "group": "OH", "length_ang": 1.684, "bond_order": 0.68, "charge": -0.88, "hydrogen_bonds_accepted": 1, "angle_from_the_leaving_atom": 117}, {"atoms": "Si6–O8", "group": "OH", "length_ang": 1.681, "bond_order": 0.69, "charge": -0.87, "hydrogen_bonds_accepted": 1, "angle_from_the_leaving_atom": 118}, {"atoms": "Si6–F9", "group": "F", "length_ang": 1.729, "bond_order": 0.49, "charge": -0.66, "hydrogen_bonds_accepted": 0, "angle_from_the_leaving_atom": 91}, {"atoms": "Si6–O14", "group": "O(P)", "length_ang": 1.794, "bond_order": 0.48, "charge": -0.99, "hydrogen_bonds_accepted": 0, "angle_from_the_leaving_atom": 94}]}, {"point": "saddle 2", "what": "Between the two ends of its descents, Si6–O5 breaks and H23 moves from O12 to O5.", "unstable_mode_per_cm": "438i", "that_mode_mostly_changes": ["O12–H23", "O5–H23"], "free_energy_at_25_C_kJ_per_mol": {"ωB97M-V": 32.7, "PBE0-D3(BJ)": 29.2, "r²SCAN-D4": 23.5, "LC-ωPBE-D3(BJ)": 30.3, "ωB97M-V in C-PCM": 28.0}, "energy_without_thermal_terms_by_ωB97M-V_kJ_per_mol": -39.3, "centre": "Si6", "centre's_charge": 1.92, "centre's_neighbours": [{"atoms": "Si6–O5", "group": "OH(Si), which leaves", "length_ang": 1.916, "bond_order": 0.39, "charge": -0.91, "hydrogen_bonds_accepted": 0}, {"atoms": "Si6–O7", "group": "OH", "length_ang": 1.68, "bond_order": 0.68, "charge": -0.88, "hydrogen_bonds_accepted": 1, "angle_from_the_leaving_atom": 85}, {"atoms": "Si6–O8", "group": "OH", "length_ang": 1.644, "bond_order": 0.77, "charge": -0.92, "hydrogen_bonds_accepted": 0, "angle_from_the_leaving_atom": 91}, {"atoms": "Si6–F9", "group": "F", "length_ang": 1.684, "bond_order": 0.52, "charge": -0.64, "hydrogen_bonds_accepted": 0, "angle_from_the_leaving_atom": 177}, {"atoms": "Si6–O14", "group": "O(P)", "length_ang": 1.676, "bond_order": 0.64, "charge": -0.99, "hydrogen_bonds_accepted": 0, "angle_from_the_leaving_atom": 89}], "other_changing_bonds": [{"atoms": "O5–H23", "length_ang": 1.144, "bond_order": 0.47}, {"atoms": "O12–H23", "length_ang": 1.275, "bond_order": 0.35}]}, {"point": "the products' complex", "molecules": "SiH₃PO₆F⁻ + SiH₄O₄ + 3 H₂O", "free_energy_at_25_C_kJ_per_mol": {"ωB97M-V": 2.0, "PBE0-D3(BJ)": -4.9, "r²SCAN-D4": -7.8, "LC-ωPBE-D3(BJ)": 1.1, "ωB97M-V in C-PCM": -4.4}, "energy_without_thermal_terms_by_ωB97M-V_kJ_per_mol": -68.4, "centre": "Si6", "centre's_charge": 1.99, "centre's_neighbours": [{"atoms": "Si6–O5", "group": "OH(Si), which leaves", "length_ang": 5.722, "bond_order": 0, "charge": -0.92, "hydrogen_bonds_accepted": 0}, {"atoms": "Si6–O7", "group": "OH", "length_ang": 1.61, "bond_order": 0.81, "charge": -0.94, "hydrogen_bonds_accepted": 0}, {"atoms": "Si6–O8", "group": "OH", "length_ang": 1.613, "bond_order": 0.8, "charge": -0.93, "hydrogen_bonds_accepted": 0}, {"atoms": "Si6–F9", "group": "F", "length_ang": 1.611, "bond_order": 0.61, "charge": -0.59, "hydrogen_bonds_accepted": 0}, {"atoms": "Si6–O14", "group": "O(P)", "length_ang": 1.638, "bond_order": 0.69, "charge": -0.99, "hydrogen_bonds_accepted": 0}]}], "barrier": {"at_25_C_kJ_per_mol": {"ωB97M-V": 50.3, "PBE0-D3(BJ)": 56.1, "r²SCAN-D4": 54.2, "LC-ωPBE-D3(BJ)": 48.7, "ωB97M-V in C-PCM": 56.5}, "range_over_the_methods_kJ_per_mol": 7.8, "that_range_as_percent_of_ωB97M-V's_barrier": 15, "by_ωB97M-V_it_runs": "from the reactants' complex to saddle 2", "its_parts_by_ωB97M-V_kJ_per_mol": {"energy_in_a_vacuum": 146.7, "the_continuum": -92.0, "zero_point_energy": -6.3, "thermal_enthalpy": -1.4, "minus_T_times_entropy": 3.3}, "the_same_rise_by_the_structures'_B3LYP-D4_kJ_per_mol": 58.0}, "rates": [{"celsius": 25, "barrier_by_ωB97M-V_kJ_per_mol": 50.3, "log10_of_the_rate_per_second_with_1_mol_per_L_of_etchant": {"ωB97M-V": 4.0, "PBE0-D3(BJ)": 3.0, "r²SCAN-D4": 3.3, "LC-ωPBE-D3(BJ)": 4.3, "ωB97M-V in C-PCM": 2.9}, "log10_of_the_dilute_rate_constant_from_the_separate_reactants_by_ωB97M-V_L_per_mol_s": 7.1}, {"celsius": 80, "barrier_by_ωB97M-V_kJ_per_mol": 50.6, "log10_of_the_rate_per_second_with_1_mol_per_L_of_etchant": {"ωB97M-V": 5.4, "PBE0-D3(BJ)": 4.5, "r²SCAN-D4": 4.8, "LC-ωPBE-D3(BJ)": 5.6, "ωB97M-V in C-PCM": 4.5}}, {"celsius": 160, "barrier_by_ωB97M-V_kJ_per_mol": 63.5, "log10_of_the_rate_per_second_with_1_mol_per_L_of_etchant": {"ωB97M-V": 5.3, "PBE0-D3(BJ)": 5.7, "r²SCAN-D4": 6.3, "LC-ωPBE-D3(BJ)": 5.6, "ωB97M-V in C-PCM": 5.9}}], "net_reaction": {"about": "That bond's reaction with the neutral reagent, between separate molecules in the continuum with no explicit water, each at 1 mol/L but for water, which is pure. Against eight measured equilibria, ωB97M-V's net reactions are 28 kJ/mol (109%) too favourable for the four in which HF replaces a borate's OH, and 6 (47%) off on average for the rest.", "smiles": "O=P(O)(O)O + O[Si](O)(O)O[Si](O)(O)F >> O=P(O)(O)O[Si](O)(O)F + O[Si](O)(O)O", "free_energy_at_25_C_kJ_per_mol": {"ωB97M-V": 15.3, "PBE0-D3(BJ)": 15.3, "r²SCAN-D4": 15.9, "LC-ωPBE-D3(BJ)": 15.0, "CCSD(T)": 15.6, "ωB97M-V in C-PCM": 17.3}, "energy_without_thermal_terms_by_ωB97M-V_kJ_per_mol": 14.6}, "other_saddles_or_held_points": {"about": "These are the structures' own B3LYP-D4 energies, with no thermal terms, above the reactants' complex. None is on the paths above.", "list": [{"between": ["intermediate 1", "an adduct"], "is_a_saddle": true, "energy_kJ_per_mol": 63.1, "changing_bonds_ang": ["O–H 1.13", "O–H 1.29"]}]}, "starts_in_the_search": 10280, "series": ["Si–OSi(OH)₃, with OH or F on the centre, in which what changes is the number of F groups on the centre", "M(OH)₂F–OM(OH)₃, in which what changes is the element M", "Si(OH)₂F–OSi(OH)₃ with each etchant"], "structures_ang": {"the separate cluster": ["O -1.373 -2.008 1.056", "Si -1.193 -0.834 -0.059", "O -0.459 -1.336 -1.431", "O -2.723 -0.322 -0.278", "O -0.245 0.373 0.488", "Si 1.176 1.127 0.499", "O 1.483 1.993 -0.837", "O 2.341 0.025 0.709", "F 1.125 2.130 1.755", "H -0.593 -2.498 1.358", "H -0.848 -2.066 -1.935", "H -2.898 0.391 -0.910", "H 0.929 2.752 -1.075", "H 3.277 0.275 0.660"], "the reactants' complex": ["O 0.023 2.843 3.019", "Si 0.055 1.511 2.072", "O 1.315 1.564 1.033", "O 0.176 0.294 3.139", "O -1.334 1.396 1.214", "Si -2.150 1.222 -0.170", "O -2.396 -0.346 -0.520", "O -1.475 2.057 -1.390", "F -3.602 1.866 0.037", "O 0.817 0.662 -1.393", "P 0.853 -0.852 -1.492", "O 2.337 -1.379 -1.334", "O 0.535 -1.320 -2.973", "O -0.075 -1.548 -0.512", "O 3.107 -0.721 1.112", "O 0.807 -2.037 1.969", "O -2.080 -1.003 -3.341", "H -0.044 3.711 2.594", "H 1.156 1.270 0.087", "H 0.374 -0.611 2.780", "H -1.563 -0.911 -0.456", "H -0.585 1.676 -1.613", "H 2.723 -1.142 -0.430", "H -0.441 -1.211 -3.197", "H 2.687 0.161 1.184", "H 2.466 -1.308 1.571", "H 0.544 -2.904 2.311", "H 0.432 -1.960 1.050", "H -2.371 -0.741 -2.443", "H -2.291 -0.242 -3.905"], "saddle 1": ["O -1.792 -0.680 -1.845", "Si -0.460 -1.611 -2.030", "O -0.937 -2.870 -2.962", "O 0.766 -0.866 -2.799", "O 0.029 -2.161 -0.571", "Si 0.066 -1.910 1.038", "O 1.329 -1.107 1.677", "O -1.394 -1.905 1.826", "F 0.551 -3.423 1.491", "O 1.084 1.567 1.433", "P -0.302 1.545 0.825", "O -1.371 2.198 1.791", "O -0.397 2.520 -0.422", "O -0.744 0.146 0.443", "O 1.401 1.690 -2.192", "O 3.218 1.572 -0.235", "O -2.566 0.257 3.076", "H -1.704 -0.174 -1.000", "H -0.262 -3.395 -3.417", "H 1.009 0.067 -2.566", "H 1.340 -0.118 1.629", "H -1.585 -2.724 2.309", "H -1.881 1.500 2.320", "H -3.519 0.213 2.900", "H 2.188 1.689 -1.579", "H 1.638 2.247 -2.949", "H 3.742 2.374 -0.094", "H 2.489 1.612 0.438", "H -2.181 -0.530 2.619", "H 0.248 2.278 -1.152"], "intermediate 1": ["O -1.259 0.098 -2.495", "Si 0.005 -0.878 -2.163", "O 0.095 -2.002 -3.355", "O 1.409 -0.037 -2.233", "O -0.165 -1.585 -0.719", "Si -0.073 -1.484 0.930", "O 1.463 -1.480 1.619", "O -1.513 -1.382 1.793", "F -0.131 -3.206 1.068", "O 0.322 2.711 0.278", "P -0.723 1.612 0.701", "O -1.184 2.199 2.087", "O -1.842 1.462 -0.284", "O 0.053 0.306 0.948", "O 3.134 -0.266 -0.221", "O 1.149 2.671 -2.178", "O -2.298 0.429 3.613", "H -1.552 0.658 -1.724", "H -0.697 -2.526 -3.547", "H 2.084 -0.160 -1.504", "H 1.788 -2.374 1.805", "H -1.889 -2.253 1.988", "H -1.662 1.549 2.707", "H -3.266 0.482 3.605", "H 1.257 1.697 -2.319", "H 2.624 -0.699 0.506", "H 0.457 2.944 -2.799", "H 0.612 2.703 -0.697", "H -2.068 -0.316 2.999", "H 3.868 -0.871 -0.409"], "saddle 2": ["O -2.281 2.014 -0.750", "Si -1.697 0.494 -0.824", "O -1.685 0.031 -2.393", "O -2.643 -0.481 0.061", "O -0.135 0.465 -0.261", "Si 1.472 -0.136 -1.113", "O 0.577 -1.501 -1.511", "O 1.519 1.227 -2.030", "F 2.859 -0.742 -1.852", "O 2.963 0.538 2.720", "P 1.908 -0.149 1.938", "O 0.476 0.416 2.063", "O 1.891 -1.688 2.318", "O 2.227 -0.115 0.384", "O -1.656 -1.267 2.418", "O -0.170 3.450 -1.702", "O 0.041 -2.934 0.909", "H -1.653 2.691 -1.100", "H -1.138 -0.756 -2.567", "H -2.358 -0.759 0.972", "H 1.065 -2.136 -2.059", "H 0.890 1.957 -1.849", "H 0.042 0.514 0.868", "H 1.212 -2.226 1.795", "H -2.156 -1.270 3.247", "H -0.897 -0.649 2.541", "H -0.253 3.928 -2.543", "H 0.206 4.096 -1.082", "H 0.093 -2.489 0.035", "H -0.720 -2.521 1.366"], "the products' complex": ["O -2.306 -0.527 2.286", "Si -2.127 0.912 1.527", "O -0.751 1.707 1.853", "O -2.240 0.494 -0.054", "O -3.369 1.857 2.033", "Si -0.215 -2.458 -0.009", "O 0.585 -3.467 -0.977", "O -1.592 -2.012 -0.721", "F -0.558 -3.218 1.369", "O 3.095 -0.735 -0.141", "P 1.732 -0.120 -0.135", "O 1.270 0.054 -1.648", "O 1.536 1.157 0.640", "O 0.681 -1.177 0.478", "O 0.836 3.494 -0.590", "O 3.211 -3.365 -0.723", "O -0.770 1.766 -1.862", "H -2.348 -0.540 3.253", "H 0.105 1.449 1.409", "H -1.748 1.030 -0.737", "H 1.583 -3.524 -0.884", "H -1.937 -1.106 -0.496", "H 0.476 0.647 -1.785", "H 1.214 2.700 -0.138", "H 3.547 -3.843 0.051", "H 1.555 3.843 -1.137", "H -1.132 2.028 -2.722", "H 3.267 -2.401 -0.483", "H -0.269 2.548 -1.502", "H -3.331 2.808 1.849"]}, "run_times": ["search by a learned potential (OrbMol-v2) plus a model of solvation (30 atoms): 958 s on 32 vCPUs (AMD EPYC).", "convergence of saddles, with the descents to their ends, by B3LYP-D4 in C-PCM water, in PySCF, 4 runs (30 atoms): 927 to 2,543 s each on 16 vCPUs (AMD EPYC, Intel Xeon).", "relaxation of the lowest candidates by B3LYP-D4 in C-PCM water, in PySCF, 3 runs (30 atoms): 585 to 1,004 s each on 16 vCPUs (AMD EPYC, Intel Xeon).", "vibrations by B3LYP-D4 in C-PCM water, in PySCF, 5 runs (30 atoms): 981 to 1,295 s each on 32 vCPUs (AMD EPYC).", "search by a learned potential (OrbMol-v2) plus a model of solvation, 3 runs (13 to 16 atoms): 104 to 438 s each on 16 vCPUs (AMD EPYC, Intel Xeon).", "relaxation of the lowest candidates by B3LYP-D4 in C-PCM water, in PySCF (14 atoms): 283 s on 8 vCPUs (AMD EPYC).", "vibrations by B3LYP-D4 in C-PCM water, in PySCF, 3 runs (13 to 16 atoms): 157 to 207 s each on 16 vCPUs (AMD EPYC, Intel Xeon).", "relaxation of the lowest candidates by B3LYP-D4 in C-PCM water, in PySCF, 4 runs (8 to 16 atoms): 57 to 359 s each on 4 vCPUs (AMD EPYC).", "search by a learned potential (OrbMol-v2) plus a model of solvation, 2 runs (8 to 9 atoms): 161 to 208 s each on 4 vCPUs (AMD EPYC).", "vibrations by B3LYP-D4 in C-PCM water, in PySCF, 2 runs (8 to 9 atoms): 62 to 79 s each on 4 vCPUs (AMD EPYC).", "def2-TZVPD single points in PySCF, in four functionals in SMD water, and in ωB97M-V also in C-PCM and a vacuum, 5 runs (30 atoms): 942 to 1,224 s each on 8 vCPUs (AMD EPYC).", "def2-TZVPD single points in PySCF, in four functionals in SMD water, and in ωB97M-V also in C-PCM and a vacuum, 5 runs (8 to 16 atoms): 118 to 300 s each on 4 vCPUs (AMD EPYC, Intel Xeon)."]}